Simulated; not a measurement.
{"formula": "La3ZnIn3", "space_group": "C2/m", "property": "magnetic ground state among collinear orders", "method": {"name": "r²SCAN", "program": "dft", "known_error": "On metals with no moment on V to Ni or in an f shell in our tests, it told rightly whether a magnet has a net moment or is an antiferromagnet in 4 of 7, gave moments to 7 of 18 that have no magnetic order, and made weak magnets' moments several times too large. Its competing phases and elements may have used any of our builds. Put on one zero, their energies agreed within 0.13 meV per atom in nine of ten, but about one magnetic run in fifty ended in another state."}, "notes": ["The moments are spins alone, and a site's is that within a sphere whose radius is about 0.4 of its atom's shortest bond.", "A label such as La2 counts that element's sites, in the structure's order.", "The polarisation is averaged over about 0.1 eV."], "caution": "Some of these results are doubtful; see the notes after them.", "values": {"magnetic_order": "ferromagnetic", "kind_of_order_is_decided_in_this_method": false, "net_moment_μB_per_formula_unit": 0.42, "magnetisation_T": 0.024, "site_moments_μB": {"La2": 0.08, "La3": 0.05}, "spin_polarisation_at_fermi_level_percent": 38, "list_of_orders": [{"order": "parallel spins", "energy_meV_per_magnetic_atom": 0}, {"order": "no moments", "energy_meV_per_magnetic_atom": 5.7}]}, "structure": {"cell": {"a": 11.648, "b": 4.834, "c": 15.753, "beta": 110.02}, "sites": [["La", "4i", 0.0486, 0, 0.3884], ["La", "4i", 0.0921, 0, 0.9163], ["La", "4i", 0.2479, 0, 0.2252], ["Zn", "4i", 0.2507, 0, 0.6061], ["In", "4i", 0.3637, 0, 0.4564], ["In", "4i", 0.3828, 0, 0.9257], ["In", "4i", 0.4549, 0, 0.7605]], "relaxed_in": "r²SCAN", "starting_structure": "a calculated one from the Alexandria database"}, "ground_state": {"method": "r²SCAN", "program": "dft", "energy_above_hull_meV_per_atom": 31}, "notes_on_the_results": {"notes": ["By their coarse meshes of k-points, the list's energies can be several meV off.", "The magnetic order is undecided, since the lowest states are too close to rank with confidence. One of them has no moments, and the values are for another. DFT often gives a metal weak moments that the real one lacks, so this one's may not be real.", "This is the lowest state found from eight collinear starts. The list's distances and energies, per magnetic atom, are from rougher runs with fewer k-points, on the structure relaxed from parallel spins. With the two compared states relaxed and with the full k-points, the best other state lies 2.9 meV per magnetic atom higher. The atoms that count as magnetic here are 2/3 of the La."]}}